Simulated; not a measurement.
{"formula": "SrCaMgSbP", "space_group": "Cmc2_1", "property": "infrared spectrum", "method": {"name": "r²SCAN+rVV10, from the harmonic vibrations at Γ and the Born charges, with the response to a field in r²SCAN", "program": "dft", "known_error": "In our tests of r²SCAN on 200 measured infrared and Raman lines of 41 crystals, half of the frequencies were within 1.6% and nine in ten within 7%, soft ones worst, but no intensity was compared with a measurement."}, "notes": ["By symmetry, the optical modes are 5A2, seen in Raman spectra alone; and 9A1 + 4B1 + 9B2, seen in both Raman and infrared spectra.", "Only a few kinds of bond are examined in naming a mode's motion, so it may also stretch others.", "The lines are at their harmonic, transverse frequencies. Stability away from Γ wasn't calculated. Intensities are areas, averaged over directions and for a mole of the formula as it's written. A relative one has the largest as 100, and is null where symmetry forbids the line. Brackets give the direction of the field that is absorbed. Only the main shares of the kinetic energy are given.", "The values leave out spin–orbit coupling.", "The remaining notes are on the crystal's structure and ground state.", "The gap in r²SCAN+rVV10 is typically 20 to 30% too narrow, by our tests."], "caution": "Some of these results are doubtful; see the notes after them.", "values": {"infrared_active_lines": 22, "strongest_line_cm-1": 312, "its_intensity_km_per_mol": 422, "total_intensity_km_per_mol": 2017, "highest_polar_longitudinal_frequency_cm-1": 346, "lines": [{"frequency_cm-1": 56, "symmetry": "A1 (∥ c)", "relative_intensity": 4, "raman_active": true, "kinetic_energy": "Sb 45%, Sr 44%"}, {"frequency_cm-1": 85, "symmetry": "A2", "relative_intensity": null, "raman_active": true, "kinetic_energy": "Sr 56%, Sb 42%"}, {"frequency_cm-1": 96, "symmetry": "B2 (∥ b)", "relative_intensity": 0, "raman_active": true, "kinetic_energy": "Sr 53%, Sb 30%"}, {"frequency_cm-1": 99, "symmetry": "B1 (∥ a)", "relative_intensity": 7, "raman_active": true, "kinetic_energy": "Sr 57%, Sb 33%"}, {"frequency_cm-1": 101, "symmetry": "A1 (∥ c)", "relative_intensity": 1, "raman_active": true, "kinetic_energy": "Sr 49%, Sb 35%"}, {"frequency_cm-1": 111, "symmetry": "A2", "relative_intensity": null, "raman_active": true, "kinetic_energy": "Sb 57%, Sr 39%"}, {"frequency_cm-1": 113, "symmetry": "A1 (∥ c)", "relative_intensity": 0, "raman_active": true, "kinetic_energy": "Sr 46%, Ca 23%, Sb 18%"}, {"frequency_cm-1": 113, "symmetry": "B2 (∥ b)", "relative_intensity": 0, "raman_active": true, "kinetic_energy": "Sb 49%, Sr 42%"}, {"frequency_cm-1": 127, "symmetry": "B2 (∥ b)", "relative_intensity": 37, "raman_active": true, "kinetic_energy": "Sb 50%, Sr 41%"}, {"frequency_cm-1": 141, "symmetry": "A1 (∥ c)", "relative_intensity": 0, "raman_active": true, "kinetic_energy": "Ca 52%, Sb 32%"}, {"frequency_cm-1": 148, "symmetry": "B1 (∥ a)", "relative_intensity": 2, "raman_active": true, "kinetic_energy": "Mg 28%, P 24%, Sb 20%"}, {"frequency_cm-1": 155, "symmetry": "A2", "relative_intensity": null, "raman_active": true, "kinetic_energy": "P 49%, Mg 43%"}, {"frequency_cm-1": 165, "symmetry": "B2 (∥ b)", "relative_intensity": 2, "raman_active": true, "kinetic_energy": "Ca 61%, P 20%"}, {"frequency_cm-1": 168, "symmetry": "A2", "relative_intensity": null, "raman_active": true, "kinetic_energy": "Ca 97%"}, {"frequency_cm-1": 174, "symmetry": "A1 (∥ c)", "relative_intensity": 29, "raman_active": true, "kinetic_energy": "Ca 76%, Sb 20%"}, {"frequency_cm-1": 177, "symmetry": "B2 (∥ b)", "relative_intensity": 0, "raman_active": true, "kinetic_energy": "Ca 38%, Mg 36%"}, {"frequency_cm-1": 184, "symmetry": "A1 (∥ c)", "relative_intensity": 16, "raman_active": true, "kinetic_energy": "P 63%, Sr 18%, Mg 16%"}, {"frequency_cm-1": 194, "symmetry": "B1 (∥ a)", "relative_intensity": 63, "raman_active": true, "kinetic_energy": "Ca 62%, P 18%"}, {"frequency_cm-1": 200, "symmetry": "B2 (∥ b)", "relative_intensity": 27, "raman_active": true, "kinetic_energy": "P 55%, Sr 17%"}, {"frequency_cm-1": 213, "symmetry": "A1 (∥ c)", "relative_intensity": 10, "raman_active": true, "kinetic_energy": "Mg 85%"}, {"frequency_cm-1": 238, "symmetry": "A1 (∥ c)", "relative_intensity": 92, "raman_active": true, "kinetic_energy": "P 70%, Mg 19%"}, {"frequency_cm-1": 247, "symmetry": "B2 (∥ b)", "relative_intensity": 38, "raman_active": true, "kinetic_energy": "P 71%, Ca 26%"}, {"frequency_cm-1": 258, "symmetry": "B2 (∥ b)", "relative_intensity": 0, "raman_active": true, "kinetic_energy": "Mg 53%, Ca 39%"}, {"frequency_cm-1": 282, "symmetry": "B2 (∥ b)", "relative_intensity": 46, "raman_active": true, "kinetic_energy": "Mg 79%, P 17%"}, {"frequency_cm-1": 302, "symmetry": "A1 (∥ c)", "relative_intensity": 1, "raman_active": true, "kinetic_energy": "Mg 58%, P 31%"}, {"frequency_cm-1": 312, "symmetry": "A2", "relative_intensity": null, "raman_active": true, "kinetic_energy": "Mg 54%, P 45%", "motion": "stretches Mg–P"}, {"frequency_cm-1": 312, "symmetry": "B1 (∥ a)", "relative_intensity": 100, "raman_active": true, "kinetic_energy": "Mg 54%, P 45%", "motion": "stretches Mg–P"}]}, "structure": {"cell": {"a": 4.42, "b": 16.774, "c": 7.64}, "sites": [["Sr", "4a", 0, 0.2158, 0], ["Ca", "4a", 0, 0.0372, 0.3718], ["Mg", "4a", 0, 0.4034, 0.2028], ["Sb", "4a", 0, 0.4323, 0.5782], ["P", "4a", 0, 0.1656, 0.6154]], "relaxed_in": "r²SCAN+rVV10", "starting_structure": "a calculated one from the Open Quantum Materials Database"}, "ground_state": {"method": "r²SCAN+rVV10", "program": "dft", "energy_above_hull_meV_per_atom": 15, "magnetic_order": "none"}, "notes_on_the_results": {"notes": ["The second strongest line, at 238 cm⁻¹, is 92% as strong as the strongest, so a small error could make them change places.", "The Born charges, as means over directions and each element's atoms, are 2.39 for Sr, 2.01 for Ca, 1.67 for Mg, −2.89 for Sb and −3.19 for P. A line's dipole needn't follow from the mean Born charges, since their principal values run from 1.80 to 3.15 for Sr and from 1.41 to 2.40 for Ca."]}, "run_times": {"this_property": ["r²SCAN+rVV10 finite-difference Γ-point phonons with their ground state (10 atoms, 80 k-points): 89 s on 16 vCPUs (AMD EPYC).", "r²SCAN DFPT permittivity and Born charges with their ground state (10 atoms, 80 k-points, further k-points of its own for the field's response): 38 s on 16 vCPUs (AMD EPYC).", "Together these used 34 vCPU-minutes."]}}